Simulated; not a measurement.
{"step": "CH2CCHCCH* → CH2CCHC* + CH*", "face": "NiSi(010)", "about": "Part of a network of reactions for the thermal atomic layer deposition of NiSi on itself. The slab was cut from the crystal at rev-vdW-DF2's lattice (a = 5.156, b = 3.364, c = 5.600 Å), and is 6.7 Å thick, with its lowest 40% of atoms held and Ni and Si outermost. In rev-vdW-DF2 its surface energy is 16% above that of the lowest face that was tried, (111), at chemical potentials midway between those of the film's equilibria with its two neighbouring solids. In rev-vdW-DF2's tests of this slab with Cl, CO and an adatom, a finer k-mesh than the energies' moved an energy of adsorption by up to 0.01 eV (0.9%), a wider cell (where the site was the same) by 0.05 eV (3.9%), and more held layers by 0.03 eV (2.3%), where the percentages are of those energies' mean size. Large adsorbates in the wide cell also shift the top atoms sideways, by up to 0.5 Å, which those tests don't cover. ", "method": "Plane-wave PAW DFT in our DFT code. rev-vdW-DF2 made the structures and vibrations, from starts that learned potentials proposed, and r²SCAN+rVV10, optB88-vdW and RPBE are single points on those structures. optB88-vdW is close kin to rev-vdW-DF2, so their agreement shows little, and RPBE has no dispersion, so it binds large fragments too weakly. A star marks what is adsorbed. Each fragment is alone in its cell on a clean face, where a film that grows is crowded and rough. Energies are electronic, with no zero-point energy unless they say so. The slab is Ni40Si40, with its lowest 32 atoms held, in a cell of 1.16 nm² by 22.5 Å, with a dipole correction. Its k-mesh is 2×2 shifted for structures and 3×3 shifted for energies, which are extrapolated from a Gaussian smearing of 0.2 eV. Each energy had a search for lower electronic states. rev-vdW-DF2's also tested for a magnet, and the other methods have spin only where it found one. Wavenumbers are with the slab held still, so by the reduced mass the stretch of a bond to one of its atoms is too low, by up to about half where that atom is much the lighter. Reactants and products are each at their lowest found, and apart, from runs that aren't among those timed here. Free molecules and solids were relaxed in rev-vdW-DF2 too, in cells and meshes of their own, and each method has one cutoff for them and the slab. Atoms count as bonded within 1.22 times the sum of their covalent radii plus 0.1 Å, and hollows of different stacking aren't told apart.", "search": "The learned potential PET-MAD began 18 scans and 40 guesses with the bonds half made, and refined the lowest, which it also tried at 24 other places. Another learned potential climbed from 32 copies of the lowest tops. DFT tried 1 of the lowest paths, and a lower one may exist. Moves between sites and conformers are taken to be faster than the step. One calculator jumped between all these structures, which is the likely cause of any warning on its trajectory's energy.", "known_errors": ["Against 15 barriers of small molecules on Ru, Rh, Ir and NiAl, derived from measurements (three are those of functionals that match molecular beams, one of them RPBE), the mean absolute error was 0.41 eV (46% of the mean size) in rev-vdW-DF2, 0.50 (55%) in r²SCAN+rVV10, 0.35 (39%) in optB88-vdW and 0.16 (18%) in RPBE. On average rev-vdW-DF2 put the 7 from the gas 0.56 eV (77%) too low, the 5 splittings on the surface 0.29 eV (31%) too low and the 3 recombinations 0.28 eV (22%) too high. In rev-vdW-DF2, 29 differences between them of over 0.2 eV (0.87 on average) were 58% off, and 86% had the right sign. So rev-vdW-DF2 missed our pass mark (0.2 eV and 25%, with differences under 50% off and 85% right in sign). RPBE met it. Trends between faces are barely tested. No measured case had a halogen, a precursor or a large ligand, or was on Mo or a silicide.", "A random 162 steps were searched again on PET-MAD alone, about three times as hard and from another seed. In rev-vdW-DF2 its top was over 0.1 eV lower (about 14% of a typical barrier) in 24, and that much higher in 11. Only 10 of the lower ones were converged saddles that lead to the products, and those were at most 0.5 eV lower.", "As a test of the program alone, VASP made r²SCAN+rVV10 single points on the same structures for 1099 steps of smaller fragments without spin. Its barriers differed from our DFT code's by a mean 0.004 eV (0.6% of their mean size), and by at most 0.03."], "outcome": "The top is a saddle that was converged on DFT's forces, with a negative curvature along its mode. DFT relaxations from its two sides gave the structures before and after it. Those could stop at 0.05 eV/Å, so either may be a shelf and no true minimum.", "top_above_the_reactants_eV": {"rev-vdW-DF2": 1.66, "r²SCAN+rVV10": 1.68, "optB88-vdW": 1.61, "RPBE": 1.62, "range": "0.07 eV, 4% of their mean size (0.07 eV without RPBE)"}, "top_above_the_free_molecule_eV": {"rev-vdW-DF2": -2.82, "r²SCAN+rVV10": -3.37, "optB88-vdW": -2.68, "RPBE": -1.45, "range": "1.92 eV, 74% of their mean size (0.69 eV without RPBE)", "signs": "agree"}, "reaction_energy_eV": {"rev-vdW-DF2": 0.19, "r²SCAN+rVV10": 0.12, "optB88-vdW": 0.13, "RPBE": 0.2, "range": "0.08 eV, 50% of their mean size (0.07 eV without RPBE)", "signs": "agree"}, "rates": {"about": "By transition-state theory, at kT/h over the highest in free energy of the top and the two sides, with no tunnelling, diffusion or count of equivalent paths. Where two fragments meet, a constant is per site, and is to be multiplied by both coverages. The adsorbate's atoms vibrate harmonically on a rigid slab, with imaginary modes and those under 50 cm⁻¹ raised to that, which understates the entropy of what is loosely bound.", "°C": [200, 300, 400], "forward": {"rev-vdW-DF2_zero_point_change_to_the_top_eV": -0.09, "rev-vdW-DF2_prefactor_over_the_top_at_300_°C_per_s": "1.6e+13", "log10_rate_constant_per_s": {"rev-vdW-DF2": [-3.6, -0.6, 1.5], "r²SCAN+rVV10": [-3.9, -0.8, 1.3], "optB88-vdW": [-3.1, -0.2, 1.9], "RPBE": [-3.3, -0.3, 1.8], "range": [0.8, 0.6, 0.6], "range_without_RPBE": [0.8, 0.6, 0.6]}}, "backward": {"rev-vdW-DF2_zero_point_change_to_the_top_eV": -0.03, "rev-vdW-DF2_prefactor_over_the_top_at_300_°C_per_s": "6.6e+12", "log10_rate_constant_per_s": {"rev-vdW-DF2": [-2.6, 0.1, 2.0], "r²SCAN+rVV10": [-3.6, -0.7, 1.3], "optB88-vdW": [-2.7, 0.0, 2.0], "RPBE": [-2.1, 0.5, 2.4], "range": [1.5, 1.2, 1.1], "range_without_RPBE": [1.0, 0.8, 0.7]}}, "from_the_gas": {"about": "Of an ideal gas that is trapped at every collision, and then either leaves or takes this step, on 15 sites a nm².", "collisions_per_site_and_s_at_10_Pa": [10000.0, 9200.0, 8500.0], "log10_chance_per_collision": {"rev-vdW-DF2": [0.0, 0.0, 0.0], "r²SCAN+rVV10": [0.0, 0.0, 0.0], "optB88-vdW": [0.0, 0.0, 0.0], "RPBE": [0.0, 0.0, 0.0], "range": [0.0, 0.0, 0.0], "range_without_RPBE": [0.0, 0.0, 0.0]}}}, "in_rev-vdW-DF2": {"apart": {"CH2CCHCCH*": "C to 2 Si; C to 2 Ni; C to 1 Ni; C to 1 Ni and 1 Si; C to 1 Si", "CH*": "C to 1 Ni and 2 Si", "CH2CCHC*": "C to 1 Ni and 2 Si; C to 1 Ni (×2); C to 1 Ni and 1 Si"}, "along_the_path": {"before": {"eV_against_the_top_on_the_structures_mesh": -1.66, "parting_C1–C3_Å": 1.5, "bonded": "C to 2 Si; C to 2 Ni; C to 1 Ni; C to 1 Ni and 1 Si; C to 1 Si"}, "top": {"eV_against_the_top_on_the_structures_mesh": 0.0, "parting_C1–C3_Å": 2.55, "bonded": "C to 2 Si; C to 2 Ni; C to 1 Ni; C to 1 Ni and 1 Si; C to 1 Si"}, "after": {"eV_against_the_top_on_the_structures_mesh": -0.37, "parting_C1–C3_Å": 3.42, "bonded": "C to 1 Ni and 2 Si; C to 2 Ni; C to 1 Ni; C to 1 Ni and 1 Si; C to 1 Si"}}, "at_the_top": {"bonds_to_the_slab_Å": {"C1–Si(s)": [1.86, 1.87], "C3–Ni(s)": [1.84, 2.07], "C4–Ni(s)": [2.07], "C6–Si(s)": [1.88], "C6–Ni(s)": [2.16], "C7–Si(s)": [1.95]}, "own_bonds_Å": {"C1–H2": 1.1, "C3–C4": 1.42, "C4–H5": 1.1, "C4–C6": 1.43, "C6–C7": 1.5, "C7–H8": 1.1, "C7–H9": 1.1}, "bader_charge_e": -3.06, "bader_charges_e": {"C1": -1.49, "H2": 0.06, "C3": -0.33, "C4": -0.1, "H5": 0.07, "C6": -0.73, "C7": -0.59, "H8": 0.02, "H9": 0.04}, "work_function_eV": {"clean": 5.01, "with_it": 4.54}, "d_band_centre_of_the_bonded_atoms_when_clean_eV": -1.77, "largest_move_of_a_slab_atom_Å": 0.21, "wavenumbers_cm-1": "296i 170 242 289 328 423 455 472 543 555 583 589 604 680 836 906 986 1068 1085 1114 1225 1275 1374 2918 2964 3032 3041", "structure_Å": "C1 0.00 0.00 1.11; H2 -0.30 0.24 2.14; C3 2.34 -0.98 1.31; C4 3.31 -0.13 1.93; H5 3.06 0.60 2.72; C6 4.63 -0.23 1.40; C7 5.79 0.66 1.73; H8 5.49 1.55 2.30; H9 6.54 0.11 2.33; Si(s) 0.97 1.13 -0.03; Si(s) -0.83 -1.28 0.05; Ni(s) 2.50 -2.22 -0.04; Ni(s) 3.16 0.32 -0.09; Si(s) 4.68 -1.47 0.00; Si(s) 6.70 1.21 0.10"}}, "notes": ["No barrier was sought between the gas and its adsorbed state."], "run_times": ["a search for a fragment's poses with the learned potential PET-MAD (89 atoms): 667 s on 16 vCPUs (AMD EPYC).", "a search for a step's saddles with the learned potential PET-MAD (89 atoms): 429 s on 16 vCPUs (Intel Xeon).", "rev-vdW-DF2 search for a saddle and its ends in our DFT code, with the learned potential PET-MAD choosing the steps (89 atoms): 369 s on 16 vCPUs (Intel Xeon).", "rev-vdW-DF2 relaxation of a slab in our DFT code (80 atoms): 40 s on 16 vCPUs (Intel Xeon).", "rev-vdW-DF2 single point on a slab in our DFT code, with a search for lower electronic states, 3 runs (80 to 89 atoms): 25 to 499 s each on 16 vCPUs (AMD EPYC, Intel Xeon).", "r²SCAN+rVV10 single point on a slab in our DFT code, with a search for lower electronic states, 2 runs (80 to 89 atoms): 221 to 243 s each on 16 vCPUs (Intel Xeon).", "optB88-vdW single point on a slab in our DFT code, with a search for lower electronic states, 2 runs (80 to 89 atoms): 48 to 61 s each on 16 vCPUs (Intel Xeon).", "RPBE single point on a slab in our DFT code, with a search for lower electronic states, 2 runs (80 to 89 atoms): 28 to 62 s each on 16 vCPUs (AMD EPYC, Intel Xeon).", "searches for saddles and their ends with a learned potential, and not DFT (89 atoms): 26 s on one shared H100.", "rev-vdW-DF2 force constants of an adsorbate by finite differences in our DFT code, 2 runs (89 atoms): 355 to 679 s each on 16 vCPUs (AMD EPYC, Intel Xeon)."]}